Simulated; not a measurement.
{"material": "amorphous SiO₂/largely crystalline HfO₂ with an oxide layer of 75% Sr and 25% Mg", "family": "dipole layers between amorphous silica and largely crystalline hafnia", "design": {"dopant": "Mg", "codopant": "Sr", "share": 75}, "added_cations_1e14_per_cm2": {"Mg": 1.81, "Sr": 5.44}, "method": "Learned potentials made this structure. NEP89 quenched the two films, and PET-MAD relaxed them, and then, with every mass set to 25 u, melted the middle of the stack at 5000 K, held it at 3200 K for 4.5 ps, cooled it to 1400 K in 9 ps and then to 100 K, and relaxed it. r²SCAN at 500 eV (PAW, Γ point, dipole correction) then relaxed it for up to 12 steps, towards 0.12 eV/Å. Atoms tagged 0 stayed where the potentials put them, and those tagged 2 moved as one body. The undoped stacks' and crystalline oxides' values were calculated beforehand in the DFT code, with the same PAW files. A threshold shift is the vacuum step of a blank, which is the same stack with a layer of HfO₂, less this stack's.", "check_against_measurements": "This method missed its check: for six elements, differences between mean shifts were 0.32 V off, where 0.25 was allowed and predicting no change gives 0.44. That supports a large change's direction, and not its size. The other quantities are unchecked. Measured with Sr alone, in other stacks: the most negative of five caps of unknown dose (Kirsch et al., Applied Physics Letters, 2008), whose shifts were 0.25 to 0.6 V in size (Sivasubramani et al., VLSI Symposium 2007).", "limits": "There is no silicon channel, gate metal or fixed charge, and the layer was put at the interface by hand. The potentials have no explicit long-range electrostatics. PET-MAD's energies favour large dipoles more than r²SCAN's do, so it probably exaggerates differences between layers. The slab's free faces can set its gap. The melt's height is fixed by an assumed volume for each oxide, which the added thickness mostly repeats.", "note": "This is one small glass. Its step scatters from glass to glass by 0.6 to 1.2 V, depending on the layer, so only the mean of many is a prediction. A state's shares are as the DFT code divides it among the atoms, and another division would give other shares.", "zero_of_the_shifts": "The blank only adds HfO₂ to HfO₂, which should shift nothing, yet its vacuum step lies 0.26 ± 0.05 V from that of the stack with no layer, for an unknown cause. So the zero of these shifts is unsure by about that much, and those from the blank were mostly more negative than the measured ones.", "threshold_shift_of_all_cells_V": {"mean": -1.016, "standard_error": 0.078, "cells": 127, "mean_from_the_stack_with_no_layer": -0.744}, "r2SCAN": {"vacuum_step_hafnia_less_silica_eV": -0.975, "slab_gap_eV": 3.815, "highest_filled_state_shares": {"Si": 0.02, "O": 0.94, "Hf": 0.0, "Sr": 0.04, "Mg": 0.0}, "lowest_empty_state_shares": {"Si": 0.0, "O": 0.44, "Hf": 0.55, "Sr": 0.0, "Mg": 0.0}, "threshold_shift_V": -1.167, "largest_force_left_eV_per_angstrom": 0.068, "dopants": {"Mg": {"effective_coordination_number": 4.36, "oxygen_bond_angstrom": 2.045, "share_of_its_oxygens_on_Si": 0.33, "share_of_its_oxygens_on_Hf": 0.78}, "Sr": {"effective_coordination_number": 5.59, "oxygen_bond_angstrom": 2.534, "share_of_its_oxygens_on_Si": 0.58, "share_of_its_oxygens_on_Hf": 0.55}}, "Si_O_Si_bridges": 42, "oxygens_on_one_Si": 12, "O_O_bonds": 0}, "structure_from_the_learned_potentials": {"cell_angstrom": [10.5, 10.5, 29.0], "elements": "Si Si O O O Si O Si Si O O Si O O Si O O O O O O Si O O Si Si Si Si O O O Si O O O O Si O Si O O O O O Si O O O Si O O Si O Si O O Si O O O Si O Si O O O O O Si O Si O Hf O Hf O O O O O O O O O Hf Hf Hf Hf O O O O O O O Hf Hf Hf O O O O O Hf Hf O O O O Hf O Hf O O O Hf O Hf Hf O Hf O O Hf O O O O Hf Hf Hf O Hf O O O O O Hf O Hf O O O O O Sr Mg O O Sr O Sr O O Sr Sr Sr O Mg", "tags": "1101001110111000010010110100001001100010000000110111110001011111001110111111111111212121212221121122212222212222121221221212122121211121211112221111111111111111", "positions_angstrom": [[9.79, 5.367, 12.828], [5.762, 7.568, 9.557], [6.332, 1.3, 5.28], [7.257, 2.686, 14.644], [5.314, 8.679, 8.487], [4.929, 1.329, 6.134], [4.878, 1.683, 11.636], [7.776, 4.133, 10.646], [2.16, 9.771, 13.539], [9.841, 3.925, 7.007], [6.411, 4.935, 10.879], [6.484, 1.395, 11.568], [0.833, 5.358, 12.419], [1.359, 10.039, 5.526], [8.41, 9.022, 7.474], [3.289, 8.158, 5.707], [5.456, 6.79, 6.503], [8.893, 4.933, 11.518], [3.045, 9.826, 7.719], [9.927, 9.384, 7.045], [4.531, 6.557, 10.144], [8.284, 3.799, 7.468], [2.727, 1.63, 10.013], [0.924, 0.266, 13.913], [10.483, 0.13, 6.172], [0.359, 7.544, 14.358], [7.74, 1.018, 6.054], [6.879, 6.454, 7.198], [4.402, 2.863, 6.214], [0.426, 1.409, 7.042], [0.226, 0.922, 10.645], [3.821, 6.833, 6.486], [3.861, 0.31, 5.443], [5.77, 0.689, 15.404], [7.483, 2.672, 11.355], [8.003, 7.577, 6.869], [0.567, 2.962, 7.433], [3.082, 6.84, 7.964], [1.173, 2.115, 10.297], [7.867, 2.301, 7.041], [8.279, 9.181, 9.066], [9.19, 0.723, 5.3], [6.716, 6.516, 8.817], [3.444, 5.372, 5.859], [4.472, 10.071, 8.493], [1.948, 3.514, 6.859], [1.891, 1.219, 16.163], [4.292, 10.18, 10.08], [2.856, 9.693, 6.089], [8.596, 9.324, 11.83], [9.744, 2.14, 15.913], [3.273, 5.73, 9.175], [6.514, 8.242, 10.809], [7.129, 1.07, 14.639], [8.104, 3.951, 9.06], [0.556, 2.949, 9.051], [3.469, 4.04, 6.809], [1.382, 8.327, 13.297], [7.447, 10.14, 6.836], [9.317, 4.457, 14.106], [5.062, 5.509, 11.52], [2.902, 0.002, 12.259], [2.225, 4.514, 11.924], [3.938, 4.387, 11.455], [3.98, 4.497, 8.314], [5.157, 0.792, 7.667], [2.154, 5.42, 10.26], [6.909, 0.348, 10.428], [3.614, 0.775, 11.038], [7.414, 4.981, 6.773], [7.701, 9.415, 10.547], [9.585, 6.919, 13.413], [7.607, 5.127, 19.982], [8.448, 0.15, 14.879], [7.659, 9.443, 19.556], [4.79, 8.92, 17.703], [8.232, 0.879, 18.936], [7.902, 6.221, 16.267], [9.372, 8.737, 20.14], [5.836, 4.556, 15.831], [5.893, 0.275, 19.717], [4.74, 2.399, 17.938], [2.422, 9.584, 23.712], [5.993, 8.275, 20.084], [2.419, 2.9, 22.186], [2.608, 2.037, 17.713], [5.919, 8.149, 22.192], [8.073, 4.219, 15.824], [4.17, 6.746, 21.706], [2.988, 0.462, 18.949], [9.421, 9.58, 23.716], [7.669, 9.268, 21.899], [2.419, 1.524, 23.659], [6.196, 3.452, 20.09], [7.741, 8.445, 17.82], [4.172, 0.235, 23.284], [2.562, 6.727, 18.677], [9.516, 2.172, 17.898], [2.42, 6.774, 23.661], [0.67, 9.268, 21.896], [0.673, 6.747, 21.705], [9.044, 6.089, 19.128], [0.67, 4.018, 21.893], [5.92, 2.901, 22.186], [7.671, 0.234, 23.285], [2.417, 4.333, 23.713], [7.668, 6.748, 21.706], [3.082, 3.79, 16.644], [4.169, 1.497, 21.702], [7.67, 5.484, 23.285], [0.672, 1.496, 21.7], [9.42, 2.9, 22.186], [0.759, 6.724, 17.995], [5.921, 4.329, 23.715], [10.304, 0.257, 17.651], [4.169, 5.484, 23.287], [7.671, 1.496, 21.702], [6.239, 7.287, 17.168], [0.671, 5.484, 23.284], [9.42, 6.771, 23.659], [10.417, 0.206, 15.697], [4.17, 4.018, 21.898], [4.046, 6.342, 17.348], [9.42, 8.15, 22.19], [2.641, 8.316, 19.934], [4.173, 9.27, 21.895], [9.42, 1.52, 23.655], [9.174, 3.621, 19.872], [2.421, 8.15, 22.189], [4.323, 9.558, 19.5], [0.671, 0.235, 23.282], [6.256, 5.608, 18.549], [4.837, 4.422, 17.449], [2.789, 4.356, 13.529], [5.919, 9.578, 23.72], [2.181, 5.015, 19.433], [9.421, 4.331, 23.713], [9.857, 4.322, 17.162], [6.472, 1.974, 18.885], [10.208, 8.558, 15.495], [0.155, 4.836, 18.923], [5.921, 1.518, 23.653], [7.671, 4.018, 21.896], [5.917, 6.769, 23.661], [1.159, 6.392, 15.105], [5.27, 6.396, 12.802], [4.571, 2.885, 14.326], [4.751, 9.619, 15.816], [5.726, 7.928, 15.392], [0.894, 2.693, 18.628], [9.533, 0.969, 12.507], [1.454, 3.093, 11.586], [7.282, 7.946, 13.484], [7.572, 3.034, 17.501], [6.854, 0.754, 13.006], [3.553, 6.707, 14.575], [0.768, 10.243, 19.72], [1.037, 3.932, 15.181], [3.265, 9.396, 14.632], [9.404, 7.266, 17.261]]}, "structure_after_r2SCAN": {"cell_angstrom": [10.5, 10.5, 29.0], "elements": "Si Si O O O Si O Si Si O O Si O O Si O O O O O O Si O O Si Si Si Si O O O Si O O O O Si O Si O O O O O Si O O O Si O O Si O Si O O Si O O O Si O Si O O O O O Si O Si O Hf O Hf O O O O O O O O O Hf Hf Hf Hf O O O O O O O Hf Hf Hf O O O O O Hf Hf O O O O Hf O Hf O O O Hf O Hf Hf O Hf O O Hf O O O O Hf Hf Hf O Hf O O O O O Hf O Hf O O O O O Sr Mg O O Sr O Sr O O Sr Sr Sr O Mg", "tags": "1101001110111000010010110100001001100010000000110111110001011111001110111111111111212121212221121122212222212222121221221212122121211121211112221111111111111111", "positions_angstrom": [[9.718, 5.591, 12.686], [5.774, 7.578, 9.556], [6.332, 1.3, 5.28], [7.174, 2.939, 14.473], [5.314, 8.679, 8.487], [4.929, 1.329, 6.134], [4.918, 1.833, 11.473], [7.756, 4.196, 10.613], [2.082, 10.022, 13.435], [9.841, 3.925, 7.007], [6.328, 4.878, 10.806], [6.498, 1.483, 11.491], [0.742, 5.446, 12.284], [1.359, 10.039, 5.526], [8.41, 9.022, 7.474], [3.289, 8.158, 5.707], [5.456, 6.79, 6.503], [8.806, 5.133, 11.402], [3.045, 9.826, 7.719], [9.927, 9.384, 7.045], [4.529, 6.577, 10.129], [8.284, 3.799, 7.468], [2.763, 1.746, 9.925], [0.87, 0.545, 13.778], [10.483, 0.13, 6.172], [0.298, 7.824, 14.161], [7.74, 1.018, 6.054], [6.879, 6.454, 7.198], [4.402, 2.863, 6.214], [0.426, 1.409, 7.042], [0.324, 0.921, 10.653], [3.821, 6.833, 6.486], [3.861, 0.31, 5.443], [5.679, 0.991, 15.322], [7.559, 2.722, 11.321], [8.003, 7.577, 6.869], [0.567, 2.962, 7.433], [3.082, 6.84, 7.964], [1.211, 2.153, 10.293], [7.867, 2.301, 7.041], [8.279, 9.181, 9.066], [9.19, 0.723, 5.3], [6.716, 6.516, 8.817], [3.444, 5.372, 5.859], [4.472, 10.071, 8.493], [1.948, 3.514, 6.859], [1.852, 1.556, 15.99], [4.273, 10.22, 10.071], [2.856, 9.693, 6.089], [8.562, 9.422, 11.823], [9.701, 2.455, 15.731], [3.29, 5.744, 9.162], [6.506, 8.278, 10.801], [7.047, 1.323, 14.55], [8.104, 3.951, 9.06], [0.556, 2.949, 9.051], [3.469, 4.04, 6.809], [1.3, 8.608, 13.088], [7.447, 10.14, 6.836], [9.201, 4.742, 13.975], [5.034, 5.507, 11.487], [2.948, 0.233, 12.235], [2.172, 4.641, 11.836], [3.896, 4.404, 11.393], [3.98, 4.497, 8.314], [5.157, 0.792, 7.667], [2.141, 5.496, 10.232], [6.912, 0.402, 10.374], [3.647, 0.906, 10.959], [7.414, 4.981, 6.773], [7.685, 9.46, 10.531], [9.565, 7.158, 13.209], [7.552, 5.496, 19.774], [8.377, 0.44, 14.837], [7.614, 9.808, 19.343], [4.671, 9.223, 17.554], [8.18, 1.237, 18.738], [7.804, 6.579, 16.01], [9.319, 9.094, 19.926], [5.768, 4.85, 15.646], [5.839, 0.631, 19.517], [4.685, 2.76, 17.749], [2.374, 9.954, 23.497], [5.952, 8.632, 19.874], [2.371, 3.27, 21.971], [2.561, 2.392, 17.521], [5.871, 8.518, 21.977], [7.962, 4.536, 15.642], [4.122, 7.115, 21.491], [2.945, 0.832, 18.767], [9.373, 9.95, 23.502], [7.621, 9.637, 21.684], [2.371, 1.893, 23.444], [6.145, 3.809, 19.881], [7.658, 8.816, 17.602], [4.124, 0.604, 23.069], [2.498, 7.134, 18.424], [9.469, 2.529, 17.715], [2.372, 7.144, 23.447], [0.622, 9.637, 21.681], [0.625, 7.116, 21.49], [8.967, 6.454, 18.886], [0.622, 4.387, 21.679], [5.872, 3.27, 21.972], [7.623, 0.603, 23.07], [2.369, 4.702, 23.498], [7.62, 7.117, 21.491], [3.015, 4.138, 16.447], [4.121, 1.866, 21.488], [7.622, 5.853, 23.07], [0.624, 1.865, 21.486], [9.372, 3.269, 21.971], [0.69, 7.105, 17.766], [5.873, 4.698, 23.5], [10.261, 0.601, 17.493], [4.121, 5.854, 23.072], [7.623, 1.865, 21.487], [6.154, 7.64, 17.004], [0.623, 5.853, 23.069], [9.372, 7.14, 23.444], [10.354, 0.518, 15.558], [4.122, 4.388, 21.683], [3.978, 6.676, 17.11], [9.372, 8.519, 21.975], [2.568, 8.68, 19.738], [4.125, 9.64, 21.68], [9.372, 1.889, 23.44], [9.126, 3.997, 19.655], [2.373, 8.52, 21.974], [4.263, 9.925, 19.337], [0.623, 0.604, 23.067], [6.202, 5.953, 18.333], [4.762, 4.768, 17.264], [2.742, 4.664, 13.425], [5.871, 9.948, 23.506], [2.13, 5.433, 19.196], [9.373, 4.7, 23.498], [9.77, 4.675, 16.956], [6.414, 2.32, 18.687], [10.133, 8.845, 15.278], [0.098, 5.218, 18.699], [5.873, 1.888, 23.439], [7.623, 4.388, 21.681], [5.869, 7.139, 23.446], [1.097, 6.675, 14.909], [5.292, 6.388, 12.76], [4.522, 3.181, 14.181], [4.627, 9.923, 15.679], [5.61, 8.25, 15.231], [0.852, 3.091, 18.405], [9.46, 1.073, 12.392], [1.466, 3.167, 11.562], [7.248, 8.048, 13.487], [7.522, 3.371, 17.312], [6.789, 0.869, 12.949], [3.492, 6.956, 14.44], [0.738, 10.57, 19.518], [0.96, 4.222, 15.014], [3.094, 9.597, 14.598], [9.311, 7.605, 17.03]]}, "run_times": ["melt and quench of 2 cells with the learned potential PET-MAD, 64 runs (160 atoms): 2,063 to 6,401 s each on 4 vCPUs (AMD EPYC, Intel Xeon).", "r²SCAN relaxation, 127 runs (160 atoms): 87 to 799 s each on 16 vCPUs (AMD EPYC, Intel Xeon).", "HSE06 single point, 4 runs (160 atoms): 402 to 529 s each on 16 vCPUs (AMD EPYC)."]}